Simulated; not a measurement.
{"formula": "GeSe2", "space_group": "I-42d", "property": "a dopant's or impurity's charge states, levels and formation energy", "of": {"defect": "interstitial B"}, "series": ["Guests between the atoms in GeSe2 (I-42d)", "B between the atoms in different crystals"], "results": {"r²SCAN+rVV10": {"method": {"name": "r²SCAN+rVV10 supercell at one k-point, searched from several starting structures in PBEsol, with more supplied afterwards, corrected for its size, and set against HSE06's band edges, with the energies of the states that are stable or nearly so from a larger supercell of 96 atoms", "program": "VASP 6.6.1 for the supercells and the alignment of the band edges, and our DFT code for the host's permittivities, gap in HSE06 and competing phases, with our own scripts for the search, the relaxations and the size correction", "known_error": "As it's run here, against 10 measured levels of interstitials (all in Si or Ge), this method was 0.08 eV off on average, or 7% of the gap (18% at worst), where guessing mid-gap is 27% off. Any that it didn't find in the gap (2) count as at its edge. That passed our mark. The tests of the method as it's run here weren't blind: the calculation, and our rules for which values count, were refined after results on those cases had been seen, though nothing was fitted to them. Formation energies were checked only for 8 interstitial 3d metals in Si, and were 0.43 eV (16%) from measured ones on average, and mostly too low.", "formation_energies": "They are VASP's, all raised by 0.01 eV, which is our DFT code's difference from it on single points at a charge of +1, each with its own elements. That is because VASP's PAW files here are lighter."}, "values": {"host_band_gap_in_HSE06_eV": 2.38, "stable_charges": [1, -1, -3], "further_charges_may_be_stable": true, "transition_levels": [{"charges": "+1/-1", "above_valence_band_eV": 1.38, "below_conduction_band_eV": 0.99}, {"charges": "-1/-3", "above_valence_band_eV": 2.0}], "formation_energy_with_fermi_level_at_valence_band_top_eV": {"+1": 0.54, "0": 1.97, "-1": 3.3, "-2": 5.74, "-3": 7.3}, "formation_energy_with_fermi_level_in_mid_gap_eV": 1.73, "growth_for_these_energies": {"favours_the_defect": "most", "chemical_potentials_from_elements_at_0_K_eV": {"B": -0.15}, "in_equilibrium_with": ["solid B₆Se (structure from our own calculations)", "solid GeSe from Alexandria"]}, "capture_of_a_carrier": {"charge_before": -1, "captures": "hole", "zero_phonon_line_eV": 1.34, "relaxation_energy_eV": 0.38, "mean_phonon_energy_meV": 21, "huang_rhys_factor": 17.7, "classical_barrier_to_nonradiative_capture_eV": 0.61, "emission_peak_if_radiative_eV": 0.96, "emission_width_at_300_K_eV": 0.34}}, "bader_charges": {"method": "Bader's partition of r²SCAN+rVV10's density in our DFT code, on VASP's structures and spins, in units of e. They are usually much smaller than formal charges.", "by_the_cell's_charge": {"+2": {"guest": 0.78, "nearest_neighbours": [{"element": "Se", "count": 4, "in_the_perfect_crystal": -0.5}]}, "+1": {"guest": 0.82, "nearest_neighbours": [{"element": "Se", "count": 4, "mean_charge": -0.52, "in_the_perfect_crystal": -0.5}]}, "−1": {"guest": 0.65, "nearest_neighbours": [{"element": "Ge", "count": 1, "mean_charge": 0.82, "in_the_perfect_crystal": 1.01}, {"element": "Se", "count": 2, "mean_charge": -0.59, "in_the_perfect_crystal": -0.5}]}, "−3": {"guest": 0.23, "nearest_neighbours": [{"element": "Ge", "count": 2, "mean_charge": 0.8, "in_the_perfect_crystal": 1.01}, {"element": "Se", "count": 2, "mean_charge": -0.58, "in_the_perfect_crystal": -0.5}]}}}, "second_code": {"method": "Our DFT code repeated the stable states in r²SCAN+rVV10 as single points on VASP's structures and spins, with its own PAW files and its own energies of the elements. It then searched each for a lower electronic state, with the spin free and the atoms held. The structures, the band edges, any change in a larger supercell and any hydrogen-like estimate are taken from the first calculation, so those aren't checked.", "levels_above_valence_band": {"(+1/−1)": {"VASP_eV": 1.38, "dft_eV": 1.36, "difference_as_percent_of_the_gap": -0.9}, "(−1/−3)": {"VASP_eV": 2.0, "dft_eV": 2.0, "difference_as_percent_of_the_gap": -0.1}}, "formation_energy_from_the_elements_in_mid_gap": {"VASP_eV": 1.56, "dft_eV": 1.57, "difference_as_percent": 1.0}, "search_by_charge": {"+2": "It found no state more than 0.05 eV lower.", "+1": "It found no state more than 0.05 eV lower.", "−1": "It found no state more than 0.05 eV lower.", "−3": "It found no state more than 0.05 eV lower."}}}, "HSE06": {"method": {"name": "HSE06 supercell at one k-point, with the atoms relaxed from where r²SCAN+rVV10 left them after a search in PBEsol, and from the structures that were supplied afterwards, and corrected for its size, with r²SCAN+rVV10's changes of energy in a larger supercell of 96 atoms", "program": "Our DFT code, after the semilocal runs in VASP 6.6.1, with our own scripts for the search, the relaxations and the size correction", "known_error": "As it's run here, against 9 measured levels of interstitials (all in Si or Ge), this method was 0.13 eV off on average, or 12% of the gap (28% at worst), where guessing mid-gap is 26% off. Any that it didn't find in the gap (2) count as at its edge. That missed our pass mark, since it lacked over a fifth of the levels. It gave no value for 1 more. The tests of the method as it's run here weren't blind: the calculation, and our rules for which values count, were refined after results on those cases had been seen, though nothing was fitted to them."}, "values": {"host_band_gap_eV": 2.45, "stable_charges": [1, -1, -3], "further_charges_may_be_stable": true, "transition_levels": [{"charges": "+1/-1", "above_valence_band_eV": 1.49, "below_conduction_band_eV": 0.95}, {"charges": "-1/-3", "above_valence_band_eV": 2.1, "below_conduction_band_eV": 0.35}]}}, "DD-RSH-CAM": {"method": {"name": "DD-RSH-CAM supercell at one k-point, with the atoms relaxed from where r²SCAN+rVV10 left them after a search in PBEsol, and from the structures that were supplied afterwards, and corrected for its size, with r²SCAN+rVV10's changes of energy in a larger supercell of 96 atoms", "program": "Our DFT code, after the semilocal runs in VASP 6.6.1, with our own scripts for the search, the relaxations and the size correction", "known_error": "As it's run here, against 9 measured levels of interstitials (all in Si or Ge), this method was 0.23 eV off on average, or 20% of the gap (54% at worst), and mostly too high, where guessing mid-gap is 26% off. Any that it didn't find in the gap (2) count as at its edge. That missed our pass mark, since it lacked over a fifth of the levels. It gave no value for 1 more. The tests of the method as it's run here weren't blind: the calculation, and our rules for which values count, were refined after results on those cases had been seen, though nothing was fitted to them."}, "values": {"host_band_gap_eV": 2.85, "stable_charges": [1, -1, -3], "further_charges_may_be_stable": true, "transition_levels": [{"charges": "+1/-1", "above_valence_band_eV": 1.7, "below_conduction_band_eV": 1.15}, {"charges": "-1/-3", "above_valence_band_eV": 2.32, "below_conduction_band_eV": 0.53}]}}}, "formation_energy_from_the_elements_in_mid_gap": {"about": "The guest comes from its element at 0 K, and any atom that it replaces returns to its own, so no compound limits their chemical potentials. The Fermi level is in the middle of HSE06's gap, and each method has its own lowest charge there. The elements have r²SCAN's structures and magnetic orders in each method, but for weak moments and moves worth under 0.05 eV, and any change that r²SCAN found in a larger supercell is added in each. Unless it's noted otherwise, the r²SCAN and rev-vdW-DF2 values are VASP's, shifted by our DFT code's difference from it on single points in r²SCAN. The HSE06 value comes from the same code and supercells as its levels, with no dispersion forces. The rev-vdW-DF2 value comes from single points in VASP on r²SCAN's structures and spins, at each charge within 0.5 eV of the lowest in r²SCAN. HSE06's and rev-vdW-DF2's formation energies haven't been checked against measurements.", "r²SCAN+rVV10": {"program": "VASP, shifted towards our DFT code", "charge": 1, "energy_eV": 1.57}, "HSE06": {"program": "our DFT code", "charge": 1, "energy_eV": 1.53, "by_charge_with_fermi_level_at_valence_band_top_eV": {"+1": 0.31, "−1": 3.29, "−3": 7.48}}, "rev-vdW-DF2": {"program": "VASP, shifted towards our DFT code", "charge": 1, "energy_eV": 0.95}, "agreement": {"on_the_sign": "they agree", "spread_eV": 0.62, "spread_as_percent_of_the_mean_size": 46}}, "explaining_quantities": {"about": "These are for the first supercell, and the charges that came out stable, except those whose energy is only an estimate. Each functional relaxes from the last one's structure, and stops once it's predicted to gain under 8 meV more (16 in r²SCAN, after its first step), so distances may be a few hundredths of an Å off its own minimum, or still the last one's. One k-point can split bonds that should be equal, by as much as 6% for a soft centre in a narrow gap, and so a splitting of that size doesn't show a real distortion. A guest's move off its site may be false too. Orbitals are Kohn–Sham ones at the supercell's one k-point, which misses the band edges, and count from that functional's own valence-band top with no correction for the cell's charge, so they aren't transition levels. The nearest atoms needn't all be bonded.", "host_band_edges_on_r²SCAN+rVV10's_structure_with_the_mean_potentials_aligned": {"r²SCAN+rVV10": {"valence_band_top_eV": 0.0, "conduction_band_bottom_eV": 1.8}, "HSE06": {"valence_band_top_eV": -0.28, "conduction_band_bottom_eV": 2.09}}, "host_static_permittivity_in_r²SCAN_principal_values": [9.4, 9.4, 10.5], "r²SCAN+rVV10": {"moments_and_shares": "within VASP's atomic spheres", "by_charge": {"+2": {"is_settled": false, "nearest_atoms_Å": {"Se": [2.03, 2.08, 2.11, 2.12]}, "largest_move_of_a_host_atom_Å": 2.78, "the_cell's_moment_μB": 1, "moment_on_the_guest_μB": -0.01, "highest_filled_orbital": {"eV": 0.05, "percent_on_the_guest": 0}, "lowest_empty_orbital": {"eV": 0.45, "percent_on_the_guest": 0}}, "+1": {"nearest_atoms_Å": {"Se": [2.05, 2.05, 2.09, 2.11]}, "largest_move_of_a_host_atom_Å": 3.15, "the_cell's_moment_μB": 0, "highest_filled_orbital": {"eV": 0.16, "percent_on_the_guest": 0}, "lowest_empty_orbital": {"eV": 1.98, "percent_on_the_guest": 0}}, "-1": {"nearest_atoms_Å": {"Se": [1.91, 1.92], "Ge": [2.03, 3.3]}, "largest_move_of_a_host_atom_Å": 1.0, "the_cell's_moment_μB": 0, "highest_filled_orbital": {"eV": 0.55, "percent_on_the_guest": 2}, "lowest_empty_orbital": {"eV": 2.0, "percent_on_the_guest": 1}}, "-3": {"nearest_atoms_Å": {"Se": [2.0, 2.07], "Ge": [2.06, 2.12]}, "largest_move_of_a_host_atom_Å": 1.27, "the_cell's_moment_μB": 0, "highest_filled_orbital": {"percent_on_the_guest": 3}, "lowest_empty_orbital": {"eV": 1.71, "percent_on_the_guest": 0}}}}, "HSE06": {"moments_and_shares": "Hirshfeld's and Voronoi's, in our DFT code", "by_charge": {"+1": {"nearest_atoms_Å": {"Se": [2.04, 2.04, 2.07, 2.1]}, "largest_move_of_a_host_atom_Å": 3.15, "the_cell's_moment_μB": 0, "highest_filled_orbital": {"eV": 0.21, "percent_on_the_guest": 1}, "lowest_empty_orbital": {"eV": 2.61, "percent_on_the_guest": 1}}, "-1": {"nearest_atoms_Å": {"Se": [1.9, 1.91], "Ge": [2.02, 3.28]}, "largest_move_of_a_host_atom_Å": 0.99, "the_cell's_moment_μB": 0, "highest_filled_orbital": {"eV": 0.62, "percent_on_the_guest": 2}, "lowest_empty_orbital": {"eV": 2.64, "percent_on_the_guest": 5}}, "-3": {"nearest_atoms_Å": {"Se": [1.99, 2.07], "Ge": [2.05, 2.11]}, "largest_move_of_a_host_atom_Å": 1.28, "the_cell's_moment_μB": 0, "highest_filled_orbital": {"eV": 0.45, "percent_on_the_guest": 4}, "lowest_empty_orbital": {"eV": 2.36, "percent_on_the_guest": 1}}}}, "DD-RSH-CAM": {"moments_and_shares": "Hirshfeld's and Voronoi's, in our DFT code", "by_charge": {"+3": {"is_settled": false, "nearest_atoms_Å": {"Se": [2.14, 2.14, 2.14, 2.15]}, "largest_move_of_a_host_atom_Å": 0.31, "the_cell's_moment_μB": 0, "highest_filled_orbital": {"eV": -0.22, "percent_on_the_guest": 0}, "lowest_empty_orbital": {"eV": 2.37, "percent_on_the_guest": 9}}, "+1": {"nearest_atoms_Å": {"Se": [2.04, 2.04, 2.07, 2.1]}, "largest_move_of_a_host_atom_Å": 3.14, "the_cell's_moment_μB": 0, "highest_filled_orbital": {"eV": 0.27, "percent_on_the_guest": 1}, "lowest_empty_orbital": {"eV": 3.03, "percent_on_the_guest": 1}}, "-1": {"nearest_atoms_Å": {"Se": [1.9, 1.91], "Ge": [2.03, 3.29]}, "largest_move_of_a_host_atom_Å": 0.99, "the_cell's_moment_μB": 0, "highest_filled_orbital": {"eV": 0.71, "percent_on_the_guest": 2}, "lowest_empty_orbital": {"eV": 3.03, "percent_on_the_guest": 7}}, "-3": {"nearest_atoms_Å": {"Se": [1.99, 2.07], "Ge": [2.05, 2.11]}, "largest_move_of_a_host_atom_Å": 1.29, "the_cell's_moment_μB": 0, "highest_filled_orbital": {"eV": 0.52, "percent_on_the_guest": 4}, "lowest_empty_orbital": {"eV": 2.79, "percent_on_the_guest": 1}}}}}, "structure": {"host": {"relaxed_in": "r²SCAN+rVV10", "relaxed_by": "our DFT code", "cell": {"a": 5.793, "c": 9.642}, "sites": [["Ge", "4a", 0, 0, 0], ["Se", "8d", 0.2477, 0.25, 0.125]], "starting_structure": "a calculated one from the Materials Project"}, "defect_in_r²SCAN+rVV10": {"supercell_vectors_Å": [[-11.586, 0.0, 0.0], [0.0, -11.586, 0.0], [-5.793, -5.793, 9.642]], "the_16_nearest_atoms_from_the_guest_by_charge_Å": {"+2, not settled": [["Se", -1.22, 1.26, -1.04], ["Se", -1.23, -1.24, 1.14], ["Se", 1.37, 1.3, 0.96], ["Se", 1.33, -1.28, -1.03], ["Ge", 2.34, -1.07, 1.4], ["Ge", -2.64, -0.09, -2.36], ["Ge", 0.12, 2.79, 2.52], ["Ge", -0.07, -2.87, 2.43], ["Ge", 2.96, 0.02, -2.36], ["Se", 1.5, 1.47, -3.52], ["Se", -1.25, -1.52, -3.63], ["Se", -1.31, 1.38, 3.75], ["Se", 1.44, -1.48, 3.85], ["Se", -4.17, 1.45, 1.24], ["Se", -1.24, 4.25, 1.26], ["Se", -4.23, -1.47, -1.25]], "+1": [["Se", 1.18, 1.17, 1.19], ["Se", 1.2, -1.24, -1.11], ["Se", -1.48, -1.25, 0.77], ["Se", -1.09, 1.57, -0.89], ["Ge", -2.98, -0.12, -1.52], ["Ge", 2.61, -0.14, 2.51], ["Ge", -0.12, -2.82, -2.28], ["Ge", -2.98, -0.06, 2.22], ["Ge", 0.04, 2.9, -2.51], ["Se", -1.64, 1.41, 3.51], ["Se", -1.69, -1.48, -3.58], ["Se", 1.3, 1.38, -3.8], ["Se", 1.23, -1.64, 3.75], ["Se", 4.02, 1.29, -1.25], ["Se", 4.15, -1.57, 1.4], ["Se", -1.64, 4.27, 1.07]], "-1": [["Se", 0.89, 1.57, 0.62], ["Se", 0.48, -1.4, -1.23], ["Ge", -1.95, -0.11, 0.54], ["Ge", 2.01, -0.19, -2.62], ["Ge", -0.84, 2.57, 1.99], ["Se", -2.89, 1.25, -1.22], ["Se", -2.33, 0.89, 2.69], ["Se", 3.2, -1.66, 1.11], ["Se", -2.97, -2.21, 0.78], ["Se", 0.1, -1.71, 3.4], ["Se", 0.4, 1.27, -3.6], ["Se", 3.38, 1.29, -1.37], ["Ge", -1.33, -3.21, 2.21], ["Se", 0.19, 4.13, -1.43], ["Ge", 4.66, -0.18, -0.05], ["Se", 0.19, -4.56, 1.0]], "-3": [["Se", 1.65, 0.6, -0.94], ["Ge", -1.17, -0.89, -1.44], ["Se", 0.34, -1.42, 1.47], ["Ge", -0.84, 1.7, 0.94], ["Se", -2.42, 0.68, 2.42], ["Ge", -1.01, -3.31, 0.86], ["Se", 0.25, -2.19, -2.84], ["Se", -2.68, -2.49, -0.55], ["Se", -2.45, 0.63, -2.73], ["Ge", 1.87, -0.44, -3.24], ["Se", 0.54, 3.3, 2.09], ["Se", -2.2, 3.41, -0.16], ["Se", 3.61, -2.15, -0.23], ["Se", 3.59, 0.6, 2.26], ["Ge", 2.04, 2.01, 3.38], ["Se", 0.74, 3.66, -2.43]]}}}, "notes": {"on all the methods": ["Charges from +3 to −3 were calculated, in a supercell of 48 atoms whose images lie 11.6 Å apart. There, at one mean-value k-point, away from Γ, VASP relaxed 165 defect structures with PBEsol, and then, with r²SCAN+rVV10, the best at each charge that the defect held. A relaxation stops, often at its first step in the second functional, once it is predicted to gain under 4 meV more in the first or 8 meV in the second (16 after its first step), and that gain is counted. One that runs out of steps may have up to 50 meV left. The size correction (after Kumagai and Oba) uses a static permittivity of 9.4 to 10.5 by axis. Of the structures in PBEsol, 84 began from random places, at charges of +3, +2, +1, 0, −1, −2 and −3, and twelve of these came to no usable end. Where PBEsol left other forms near the best there, the lowest few were relaxed in r²SCAN+rVV10 too. Last, 17 in PBEsol began from the best structure of a nearby charge. That stage found no clearly lower state that is counted. Since the first supercell's size can decide between close structures, two more of them, at charges of −1 and −3, were relaxed in r²SCAN+rVV10 in a larger one too. No clearly lower state came of that. After all that, one more structure was supplied, since other runs of ours suggested a lower state or a further stable charge. At +1 there was one that we had reached by relaxations, at this charge or others, from a starting structure with the guest in a host atom's place and that atom beside it. That one was relaxed in r²SCAN+rVV10 in the first supercell and, if it was sound there, in the larger one, which decides. That lowered r²SCAN+rVV10's own state by 0.48 eV at +1. Each form that we had reached so was also tried in PBEsol at any nearby charge where it seemed promising, and only the best were supplied.", "But for what was supplied, only its likeliest places and some random ones were calculated, so a lower one may have been missed.", "A guest that takes a host atom's site, and leaves that atom between the others, can count as this defect too, but the search often misses such forms. The values aren't compared with those of the two as separate defects, which may cost less.", "Only the nearest neighbours are listed, so longer bonds may be left out.", "Every value leaves out spin–orbit coupling, which in r²SCAN+rVV10 narrows the host's gap by 0.06 eV (4%).", "The host was relaxed with its symmetry kept. On a coarser k-mesh that both codes took, VASP's gap with the supercell's PAW files differs from our DFT code's in HSE06 by +0.000 eV (+0.0%), and in DD-RSH-CAM by −0.019 eV (−0.7%).", "DD-RSH-CAM's share of exact exchange comes from the electronic permittivity in r²SCAN, and wasn't made self-consistent. Fitted to the screening in the random-phase approximation on r²SCAN's bands, its inverse range is 1.19 Å⁻¹.", "The search can still miss a lower structure. In 91 settled defects of a random sample, twelve further random starting structures at each charge that they held lowered the least energy at some Fermi level by over 0.1 eV in 11, in r²SCAN's first supercell. The median of those falls was 0.4 eV (17% of the gap), and the largest 1.9 eV. Counting unstable charges too, 27 of 424 states fell by over 0.1 eV. This record's values include no such further random structures.", "To scale any error here, 0.1 eV is 4.2% of this crystal's gap in HSE06. The tests and other runs of ours that the methods' notes cite mostly used earlier builds of the programs."], "on r²SCAN+rVV10": ["Aligned by the mean electrostatic potential, HSE06's valence-band top lies 0.28 eV below r²SCAN+rVV10's, and its conduction-band bottom 0.29 eV above r²SCAN+rVV10's, whose gap is 1.80 eV with the supercell's settings. Unless it is said below, a deep level stays put while those edges move, so its depth changes by that edge's shift.", "With r²SCAN+rVV10, VASP also relaxed the states that are stable or nearly so in a larger supercell, of 96 atoms whose images lie 15.1 Å apart, and corrected them likewise. That changed their energies by −0.05 eV at +3, −0.41 eV at +2, −0.04 eV at +1, −0.09 eV at 0, +0.03 eV at −1, +0.16 eV at −2 and +0.20 eV at −3. The results include those changes, while the structures and the relaxation that follows a capture are the first cell's. Any other charge takes the change of the nearest one that was repeated. Counting from the valence-band top, the first cell alone gave (+1/−1) at 1.35 eV; (−1/−3) at 1.91 eV. Not all of that is settled. A still larger cell might move (+2/+1) by up to as much again, either way.", "The level (+1/−1) takes more than one electron at once, but there the charge 0 lies 0.04 eV higher, so near that a negative U isn't shown. The level (−1/−3) takes more than one electron at once (negative U), and there the charge −2 lies 0.44 eV higher.", "At a charge of +2, with one unpaired electron and 60% of the atoms' spin on two Se and one Ge, it has 4 Se at 2.03 to 2.12 Å, and one Ge atom has moved 2.8 Å away from it. At a charge of +1, it has 4 Se at 2.05 to 2.11 Å, and one Ge atom has moved 3.1 Å away from it. At a charge of −1, it has 2 Se at 1.91 Å and 1 Ge at 2.03 Å, and one Ge atom has moved 1.0 Å away from it. At a charge of −3, it has 2 Se at 2.00 to 2.07 Å and 2 Ge at 2.06 to 2.12 Å, and 2 Se atoms have moved 1.1 to 1.3 Å off their sites.", "At a charge of +3 it or the atoms near it can rearrange, but the best such structure that was found misses being stable by 0.01 eV where it comes nearest: it has 4 Se at 2.14 Å.", "From its element at 0 K, whatever else that would form, it costs 0.15 eV less.", "At a charge of −1 the defect can capture a hole from the valence-band top, which frees 1.34 eV. The atoms then move, by 6.9 amu^½ Å in mass-weighted distance, and give 0.38 eV to phonons, so the emission peaks at 0.96 eV. Of that relaxation, 0.04 eV is the correction for the cell's size, mostly for the ions' polarisation beyond it. The motion and its forces are only those within the cell. By the forces that set off that motion, the phonons' mean energy is 21 meV, and so the Huang–Rhys factor is 18. That makes the band 0.21 eV wide at half its height in the cold, and 0.34 eV at 300 K. The two states' parabolas cross 0.61 eV up, which is the classical barrier to capture without light. Any error in HSE06's gap passes into these energies. This capture is at the level (0/−1), 1.34 eV above the valence-band top and 1.04 eV below the conduction-band bottom. That isn't among the levels above, since the state at a charge of 0 misses being stable by 0.04 eV where it comes nearest. In that state, with one unpaired electron and 49% of the atoms' spin on one Ge and one Se, it has 2 Se at 1.91 to 1.93 Å and 1 Ge at 2.04 Å, and one Ge atom has moved 1.2 Å away from it. Stiff modes rule the phonons' mean energy, so the Huang–Rhys factor is a lower bound. In our tests of an earlier version of this method in GaN, emission peaks were 0.15 to 0.9 eV too low, or 4 to 26% of its gap.", "At a charge of +3, −1 and −3 at least one starting structure didn't settle, or moved atoms too far out for this cell, and is left out. The study stops at a charge of −3, though the defect may have room for more electrons. So a level may be missing, and the formation energy too high where the Fermi level is high. Runs beyond it were made, but some didn't settle or moved atoms too far out for this cell.", "At a charge of +2 the last hole lies on the host, is repelled by the defect, and is bound by less than the valence-band top moves from r²SCAN to HSE06, so that charge isn't counted. Whether a charge more positive than +1 is stable isn't known, since that turns on an energy that this method can't give.", "These numbers aren't settled, and are only for information. With the Fermi level at the valence-band top, the formation energy came out at 0.55 eV at a charge of +3 and 0.54 eV at +2. Counted from the valence-band top, the runs put the level (+2/+1) at 0.00 eV.", "The chemical potentials rest on energies at 0 K in r²SCAN+rVV10, by our DFT code, of the elements, the host and any competing phases, each relaxed within its symmetry and searched for lower magnetic states in small cells. Those phases were picked from lists of known and predicted crystals by earlier calculations and learned potentials' estimates, so one may have been missed. Unmeasured cells that seem to be only the host with a little of the guest weren't counted.", "The potentials depend on a compound of which our lists have no measured structure. If it isn't really so stable, the defect would usually cost less.", "At a charge of +2 and +1 it has in effect taken one Ge's site in the first supercell, so the atom without a site is the host's."], "on HSE06": ["Our DFT code then relaxed the perfect cell and eight of the defect's structures in HSE06, on the same lattice but without dispersion forces. The perfect cell's atoms moved by up to 0.03 Å, which gained 0.05 eV, and the defect's structures were given the same moves beforehand. The valence-band top and the gap of 2.44 eV are HSE06's by our DFT code for the crystal's own cell, whose atoms were relaxed likewise, but on a k-mesh and with its symmetry kept. That widened the gap by 0.07 eV.", "At each structure's end our DFT code searched for a lower electronic state, with the net spin free. The atoms were held in that search, so it can miss a state that is lower only once they have moved. For the states that count it found none more than 0.03 eV lower.", "Last, this hybrid relaxed the defect straight from each supplied structure. At +1 that gave the state that counts, whose gain on relaxing is from there.", "With r²SCAN+rVV10, VASP also relaxed the states that are stable or nearly so in a larger supercell, of 96 atoms whose images lie 15.1 Å apart, and corrected them likewise. That changed their energies by −0.05 eV at +3, −0.41 eV at +2, −0.04 eV at +1, −0.09 eV at 0, +0.03 eV at −1, +0.16 eV at −2 and +0.20 eV at −3. HSE06 wasn't run in that cell, and its energies at those charges are given the same changes. A still larger cell might move a level by up to as much again, either way. Any other charge takes the change of the nearest one that was repeated.", "As the Fermi level rises through the gap, the defect's charge goes from +1 to −1, then −3. (+1/−1) lies 1.49 eV above the valence-band top and 0.95 eV below the conduction-band bottom. It takes more than one electron at once (negative U), and there the charge 0 lies 0.13 eV higher. (−1/−3) lies 2.10 eV above the valence-band top and 0.35 eV below the conduction-band bottom. It takes more than one electron at once (negative U), and there the charge −2 lies 0.46 eV higher.", "Counting from the valence-band top, the study from r²SCAN+rVV10's energies, in HSE06's gap of 2.38 eV on r²SCAN's structure, has (+2/+1) at 0.00 eV; (+1/−1) at 1.38 eV; (−1/−3) at 2.00 eV. Not all of that study's levels are settled.", "At a charge of +1, it has 4 Se at 2.04 to 2.10 Å, and one Ge atom has moved 3.1 Å away from it. At a charge of −1, it has 2 Se at 1.91 Å and 1 Ge at 2.02 Å, and 2 Se atoms have moved 0.9 to 1.0 Å off their sites. At a charge of −3, it has 2 Se at 1.99 to 2.07 Å and 2 Ge at 2.05 to 2.11 Å, and 2 Se atoms have moved 1.2 to 1.3 Å off their sites.", "At a charge of +3 it can rearrange, but the best such structure that was found misses being stable by 0.06 eV where it comes nearest: it has 4 Se at 2.13 Å.", "The defect's own relaxation in HSE06 gained 0.02 eV at +3, 0.04 eV at +2, 0.03 eV at +1, 0.04 eV at 0, 0.04 eV at −1, 0.05 eV at −2 and 0.03 eV at −3.", "The following capture's numbers are only for information, and aren't settled, since one of its two states isn't counted as stable. At a charge of −1 the defect can capture a hole from the valence-band top, which frees 1.36 eV. The atoms then move, by 6.7 amu^½ Å in mass-weighted distance, and give 0.44 eV to phonons, so the emission peaks at 0.92 eV. Of that relaxation, 0.05 eV is the correction for the cell's size, mostly for the ions' polarisation beyond it. The motion and its forces are only those within the cell. By the forces that set off that motion, the phonons' mean energy is 22 meV, and so the Huang–Rhys factor is 20. That makes the band 0.23 eV wide at half its height in the cold, and 0.37 eV at 300 K. The two states' parabolas cross 0.48 eV up, which is the classical barrier to capture without light. Any error in HSE06's gap passes into these energies. This capture is at the level (0/−1), 1.36 eV above the valence-band top and 1.08 eV below the conduction-band bottom. That isn't among the levels above, since the state at a charge of 0 misses being stable by 0.13 eV where it comes nearest. In that state, with one unpaired electron and 47% of the atoms' spin on one Ge and one Se, it has 2 Se at 1.90 to 1.92 Å and 1 Ge at 2.03 Å, and one Ge atom has moved 1.1 Å away from it.", "At a charge of +3, −1 and −3 at least one starting structure didn't settle, or moved atoms too far out for this cell, and is left out. The study stops at a charge of −3, though the defect may have room for more electrons. So a level may be missing where the Fermi level is high. Runs beyond it were made, but some didn't settle or moved atoms too far out for this cell.", "HSE06 often makes so wide a gap too narrow, by a few tenths of an eV or, in the widest, by over 2 eV, so levels may lie further from one edge or both than is given, and one just inside the true gap may be missed.", "At a charge of +1 it has in effect taken one Ge's site in the first supercell, so the atom without a site is the host's."], "on DD-RSH-CAM": ["Our DFT code then relaxed the perfect cell and eight of the defect's structures in DD-RSH-CAM, on the same lattice but without dispersion forces. The perfect cell's atoms moved by up to 0.02 Å, which gained 0.07 eV, and the defect's structures were given the same moves beforehand. The valence-band top and the gap of 2.85 eV are DD-RSH-CAM's by our DFT code for the crystal's own cell, whose atoms were relaxed likewise, but on a k-mesh and with its symmetry kept. That widened the gap by 0.09 eV. DD-RSH-CAM's share of exact exchange falls from 100% at short range to 14% at long range, which is the inverse of the crystal's electronic permittivity, and is half way between at 0.4 Å.", "A charge of +3 isn't counted, since in r²SCAN the last carrier at +2 lies on the host, and is repelled by the defect.", "At each structure's end our DFT code searched for a lower electronic state, with the net spin free. The atoms were held in that search, so it can miss a state that is lower only once they have moved. For the states that count it found none more than 0.03 eV lower.", "Last, this hybrid relaxed the defect straight from each supplied structure. At +1 that gave the state that counts, whose gain on relaxing is from there.", "With r²SCAN+rVV10, VASP also relaxed the states that are stable or nearly so in a larger supercell, of 96 atoms whose images lie 15.1 Å apart, and corrected them likewise. That changed their energies by −0.05 eV at +3, −0.41 eV at +2, −0.04 eV at +1, −0.09 eV at 0, +0.03 eV at −1, +0.16 eV at −2 and +0.20 eV at −3. DD-RSH-CAM wasn't run in that cell, and its energies at those charges are given the same changes. A still larger cell might move a level by up to as much again, either way. Any other charge takes the change of the nearest one that was repeated.", "As the Fermi level rises through the gap, the defect's charge seems to go from +3 to +1, then −1, then −3. (+3/+1) isn't settled, and came out 0.19 eV above the valence-band top and 2.66 eV below the conduction-band bottom. It takes more than one electron at once, but there the charge +2 lies 0.02 eV higher, so near that a negative U isn't shown. (+1/−1) lies 1.70 eV above the valence-band top and 1.15 eV below the conduction-band bottom. It takes more than one electron at once, but there the charge 0 lies 0.10 eV higher, so near that a negative U isn't shown. (−1/−3) lies 2.32 eV above the valence-band top and 0.53 eV below the conduction-band bottom. It takes more than one electron at once (negative U), and there the charge −2 lies 0.50 eV higher.", "Counting from the valence-band top, the study from r²SCAN+rVV10's energies, in HSE06's gap of 2.4 eV, has (+2/+1) at 0.00 eV; (+1/−1) at 1.38 eV; (−1/−3) at 2.00 eV. That puts (+2/+1) 2.37 eV, (+1/−1) 0.99 eV and (−1/−3) 0.37 eV below HSE06's conduction-band bottom. Not all of that study's levels are settled.", "At a charge of +3, it has 4 Se at 2.14 Å. At a charge of +1, it has 4 Se at 2.04 to 2.10 Å, and one Ge atom has moved 3.1 Å away from it. At a charge of −1, it has 2 Se at 1.91 Å and 1 Ge at 2.03 Å, and 2 Se atoms have moved 0.9 to 1.0 Å off their sites. At a charge of −3, it has 2 Se at 1.99 to 2.07 Å and 2 Ge at 2.05 to 2.11 Å, and 2 Se atoms have moved 1.2 to 1.3 Å off their sites.", "The defect's own relaxation in DD-RSH-CAM gained 0.01 eV at +3, 0.03 eV at +2, 0.02 eV at +1, 0.04 eV at 0, 0.04 eV at −1, 0.05 eV at −2 and 0.03 eV at −3.", "The following capture's numbers are only for information, and aren't settled, since one of its two states isn't counted as stable. At a charge of −1 the defect can capture a hole from the valence-band top, which frees 1.61 eV. Of that relaxation, 0.05 eV is the correction for the cell's size, mostly for the ions' polarisation beyond it. The motion and its forces are only those within the cell. By the forces that set off that motion, the phonons' mean energy is 23 meV, and so the Huang–Rhys factor is 19. That makes the band 0.24 eV wide at half its height in the cold, and 0.37 eV at 300 K. The two states' parabolas cross 0.76 eV up, which is the classical barrier to capture without light. Any error in DD-RSH-CAM's gap passes into these energies. This capture is at the level (0/−1), 1.61 eV above the valence-band top and 1.25 eV below the conduction-band bottom. That isn't among the levels above, since the state at a charge of 0 misses being stable by 0.10 eV where it comes nearest. In that state, with one unpaired electron and 48% of the atoms' spin on one Ge and one Se, it has 2 Se at 1.91 Å and 1 Ge at 2.04 Å, and one Ge atom has moved 1.1 Å away from it.", "At a charge of +3, −1 and −3 at least one starting structure didn't settle, or moved atoms too far out for this cell, and is left out. That near the valence-band top, and at so high a charge, (+3/+1) may not lie in the gap at all, given the error of the correction for the cell's size. The study stops at a charge of −3, though the defect may have room for more electrons. So a level may be missing where the Fermi level is high. Runs beyond it were made, but some didn't settle or moved atoms too far out for this cell.", "At a charge of +1 it has in effect taken one Ge's site in the first supercell, so the atom without a site is the host's."]}, "run_times": ["HSE06 single point, with a search for lower states, in our DFT code (48 atoms): 374 s on 8 vCPUs (Intel Xeon).", "HSE06 relaxation, with a search for lower states, in our DFT code, 8 runs (48 to 49 atoms): 171 to 2,025 s each on 8 vCPUs (AMD EPYC, Intel Xeon).", "HSE06 band edges of the host in our DFT code (6 atoms): 10 s on 16 vCPUs (AMD EPYC).", "HSE06 relaxation of the host's own cell in our DFT code (6 atoms): 11 s on 8 vCPUs (AMD EPYC).", "HSE06 band edges of the host in our DFT code (6 atoms): 81 s on 8 vCPUs (Intel Xeon).", "DD-RSH-CAM single point, with a search for lower states, in our DFT code (48 atoms): 412 s on 8 vCPUs (Intel Xeon).", "DD-RSH-CAM relaxation, with a search for lower states, in our DFT code, 8 runs (48 to 49 atoms): 342 to 2,687 s each on 8 vCPUs (AMD EPYC, Intel Xeon).", "DD-RSH-CAM band edges of the host in our DFT code (6 atoms): 13 s on 16 vCPUs (AMD EPYC).", "DD-RSH-CAM relaxation of the host's own cell in our DFT code (6 atoms): 17 s on 8 vCPUs (AMD EPYC).", "DD-RSH-CAM band edges of the host in our DFT code (6 atoms): 32 s on 8 vCPUs (Intel Xeon).", "HSE06 relaxation, with a search for lower states, in our DFT code (49 atoms): 14 s on one H100.", "HSE06 single point, with a search for lower states, in our DFT code (49 atoms): 13 s on one H100.", "DD-RSH-CAM relaxation, with a search for lower states, in our DFT code (49 atoms): 19 s on one H100.", "DD-RSH-CAM single point, with a search for lower states, in our DFT code (49 atoms): 16 s on one H100.", "HSE06 single point of a reference in our DFT code (12 atoms): 18 s on 8 vCPUs (AMD EPYC).", "r²SCAN+rVV10 single point, with a search for lower states, in our DFT code, 5 runs (48 to 49 atoms): 61 to 196 s each on 8 vCPUs (AMD EPYC, AMD EPYC 9755, Intel Xeon).", "r²SCAN+rVV10 single point of a reference in our DFT code (12 atoms): 3 s on 8 vCPUs (AMD EPYC).", "G₀W₀ of the host in our DFT code (6 atoms): 13 s on 16 vCPUs (AMD EPYC).", "G₀W₀ of a doped supercell in our DFT code (49 atoms): 50 s on 16 vCPUs (Intel Xeon)."]}